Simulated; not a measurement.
{"material": "amorphous SiO₂/largely crystalline HfO₂ with an oxide layer of 75% Th and 25% Mg", "family": "dipole layers between amorphous silica and largely crystalline hafnia", "design": {"dopant": "Th", "codopant": "Mg", "share": 25}, "added_cations_1e14_per_cm2": {"Mg": 1.81, "Th": 5.44}, "method": "Learned potentials made this structure. NEP89 quenched the two films, and PET-MAD relaxed them, and then, with every mass set to 25 u, melted the middle of the stack at 5000 K, held it at 3200 K for 4.5 ps, cooled it to 1400 K in 9 ps and then to 100 K, and relaxed it. r²SCAN at 500 eV (PAW, Γ point, dipole correction) then relaxed it for up to 12 steps, towards 0.12 eV/Å. Atoms tagged 0 stayed where the potentials put them, and those tagged 2 moved as one body. The undoped stacks' and crystalline oxides' values were calculated beforehand in the DFT code, with the same PAW files. A threshold shift is the vacuum step of a blank, which is the same stack with a layer of HfO₂, less this stack's.", "check_against_measurements": "This method missed its check: for six elements, differences between mean shifts were 0.32 V off, where 0.25 was allowed and predicting no change gives 0.44. That supports a large change's direction, and not its size. The other quantities are unchecked. No measured shift was compared for Th.", "limits": "There is no silicon channel, gate metal or fixed charge, and the layer was put at the interface by hand. The potentials have no explicit long-range electrostatics. PET-MAD's energies favour large dipoles more than r²SCAN's do, so it probably exaggerates differences between layers. The slab's free faces can set its gap. The melt's height is fixed by an assumed volume for each oxide, which the added thickness mostly repeats.", "note": "This is one small glass. Its step scatters from glass to glass by 0.6 to 1.2 V, depending on the layer, so only the mean of many is a prediction. A state's shares are as the DFT code divides it among the atoms, and another division would give other shares.", "zero_of_the_shifts": "The blank only adds HfO₂ to HfO₂, which should shift nothing, yet its vacuum step lies 0.26 ± 0.05 V from that of the stack with no layer, for an unknown cause. So the zero of these shifts is unsure by about that much, and those from the blank were mostly more negative than the measured ones.", "threshold_shift_of_all_cells_V": {"mean": -0.426, "standard_error": 0.066, "cells": 126, "mean_from_the_stack_with_no_layer": -0.151}, "r2SCAN": {"vacuum_step_hafnia_less_silica_eV": -0.38, "slab_gap_eV": 4.097, "highest_filled_state_shares": {"Si": 0.0, "O": 0.95, "Hf": 0.05, "Th": 0.0, "Mg": 0.0}, "lowest_empty_state_shares": {"Si": 0.02, "O": 0.5, "Hf": 0.27, "Th": 0.19, "Mg": 0.02}, "threshold_shift_V": -0.581, "largest_force_left_eV_per_angstrom": 1.332, "dopants": {"Mg": {"effective_coordination_number": 4.19, "oxygen_bond_angstrom": 2.051, "share_of_its_oxygens_on_Si": 0.71, "share_of_its_oxygens_on_Hf": 0.14}, "Th": {"effective_coordination_number": 6.03, "oxygen_bond_angstrom": 2.366, "share_of_its_oxygens_on_Si": 0.22, "share_of_its_oxygens_on_Hf": 0.7}}, "Si_O_Si_bridges": 43, "oxygens_on_one_Si": 10, "O_O_bonds": 0}, "structure_from_the_learned_potentials": {"cell_angstrom": [10.5, 10.5, 29.0], "elements": "Si O Si O O Si Si O Si O O O O Si O Si O O O O Si O Si O O Si Si Si O O O O Si O O Si O O O Si O O O Si O Si O O O O O O O Si Si O O O O O O O Si Si Si O Si O O Si O O Hf Hf Hf Hf Hf O O O Hf Hf O Hf Hf O O O O O O Hf O O O O O O Hf Hf O Hf O O O O O O Hf O O O Hf O Hf O Hf Hf O O O O O Hf O Hf O O O O O Hf Hf O Hf Hf O O O O O O O O O O O O O O O Th Th Th O Th O O Mg O O O Th Th Mg O", "tags": "1111001010010000000001011110000101010010101000101011001100011111111100112221222221112211211212121111121211121212221211212212121212211221211121221111111111111111111111", "positions_angstrom": [[6.825, 4.744, 9.026], [4.058, 5.416, 11.813], [2.617, 1.91, 10.355], [10.474, 7.808, 12.853], [0.617, 8.298, 5.683], [5.634, 7.336, 8.364], [3.822, 4.707, 10.328], [6.863, 6.361, 8.813], [9.159, 10.124, 11.16], [8.092, 10.269, 7.76], [0.619, 5.64, 5.819], [4.856, 7.928, 9.646], [3.835, 1.949, 5.193], [0.667, 4.243, 6.649], [4.625, 6.351, 7.538], [8.202, 0.136, 6.165], [4.425, 3.103, 7.434], [7.179, 9.641, 5.353], [0.771, 4.534, 8.247], [8.822, 2.155, 8.394], [4.677, 1.736, 8.273], [5.278, 4.414, 9.62], [8.435, 2.931, 7.027], [2.605, 9.506, 9.591], [8.28, 8.895, 11.709], [3.054, 6.602, 12.415], [0.002, 8.698, 14.247], [1.352, 7.004, 6.279], [7.817, 1.752, 6.042], [5.42, 7.312, 5.192], [9.778, 3.491, 6.327], [10.48, 9.788, 10.273], [3.579, 0.453, 5.836], [3.516, 3.457, 16.593], [2.006, 3.444, 6.216], [3.799, 8.872, 10.501], [9.753, 10.49, 5.685], [1.272, 7.04, 7.913], [2.858, 5.699, 9.486], [5.799, 8.831, 5.758], [6.387, 8.23, 13.592], [2.869, 7.014, 5.73], [4.714, 9.823, 11.366], [7.788, 0.97, 8.808], [6.238, 1.427, 8.597], [0.658, 9.84, 6.181], [7.795, 4.389, 10.288], [2.009, 0.063, 5.626], [0.418, 6.428, 10.284], [0.725, 9.852, 7.79], [8.046, 0.504, 10.323], [5.986, 10.498, 16.01], [3.978, 0.544, 7.414], [3.627, 3.347, 6.039], [0.203, 6.466, 11.897], [1.452, 1.365, 9.35], [5.976, 8.555, 7.351], [4.214, 4.76, 5.44], [7.401, 4.099, 7.55], [2.767, 3.499, 10.642], [8.47, 1.94, 14.373], [4.063, 1.636, 9.73], [8.286, 4.43, 11.853], [1.313, 5.885, 9.028], [9.571, 1.986, 13.182], [8.72, 6.251, 14.97], [1.191, 10.238, 9.271], [9.239, 5.781, 12.115], [4.566, 9.791, 5.275], [4.319, 6.324, 5.935], [9.671, 0.582, 12.378], [7.184, 4.498, 13.008], [6.933, 4.283, 22.277], [9.52, 2.529, 23.375], [4.27, 9.532, 23.368], [3.024, 4.19, 18.407], [9.522, 9.529, 23.373], [8.373, 0.783, 23.801], [5.524, 6.03, 21.792], [2.802, 6.032, 21.988], [1.686, 4.282, 22.279], [6.29, 6.049, 18.961], [5.632, 5.758, 15.466], [0.533, 2.563, 19.667], [9.519, 6.028, 23.375], [5.564, 4.285, 23.752], [1.66, 0.869, 20.046], [6.814, 4.324, 20.032], [0.314, 7.784, 23.741], [3.68, 0.507, 17.52], [2.367, 1.089, 11.696], [1.686, 7.783, 22.271], [2.03, 1.229, 15.819], [8.372, 4.282, 23.803], [1.61, 9.147, 18.225], [0.313, 4.278, 23.749], [9.84, 3.868, 16.07], [4.195, 9.069, 19.359], [3.026, 7.672, 18.587], [2.234, 0.928, 13.603], [1.293, 3.037, 17.866], [6.935, 7.777, 22.273], [1.583, 5.863, 12.511], [2.799, 2.534, 21.991], [5.982, 7.758, 17.662], [1.663, 4.306, 20.153], [4.275, 5.853, 18.739], [0.275, 2.524, 21.793], [8.038, 3.325, 18.815], [8.054, 6.028, 21.981], [5.627, 2.876, 15.152], [5.521, 2.54, 21.792], [6.937, 0.782, 22.273], [2.799, 9.533, 21.98], [3.886, 0.78, 19.428], [5.562, 0.784, 23.74], [1.176, 3.094, 15.816], [1.849, 9.767, 16.331], [8.373, 7.775, 23.801], [1.707, 4.942, 15.372], [8.049, 2.534, 21.987], [3.123, 7.786, 23.798], [6.936, 7.628, 20.099], [4.27, 2.534, 23.378], [1.636, 7.588, 20.17], [1.684, 0.782, 22.274], [3.245, 8.183, 16.622], [3.123, 0.781, 23.799], [9.793, 7.306, 18.635], [0.272, 9.533, 21.788], [5.564, 7.783, 23.744], [6.264, 9.214, 19.086], [4.354, 1.402, 15.812], [3.122, 4.286, 23.808], [4.272, 6.033, 23.377], [0.376, 6.018, 19.72], [5.522, 9.528, 21.785], [7.618, 2.379, 17.105], [9.719, 4.316, 19.279], [3.887, 2.738, 19.314], [0.279, 6.028, 21.794], [5.874, 0.635, 19.629], [0.313, 0.777, 23.747], [8.046, 9.53, 21.991], [3.297, 2.521, 14.111], [1.048, 9.91, 14.191], [0.538, 2.231, 13.891], [10.378, 10.397, 16.955], [8.046, 9.778, 18.262], [3.618, 6.897, 13.887], [9.269, 3.154, 12.097], [4.015, 4.612, 14.594], [10.159, 9.623, 19.149], [5.167, 8.175, 15.344], [2.932, 7.873, 11.474], [8.204, 0.381, 16.172], [7.517, 5.049, 17.665], [9.322, 1.648, 19.3], [8.226, 7.543, 13.409], [0.709, 7.973, 15.539], [3.683, 10.294, 14.655], [8.986, 9.106, 14.586], [10.294, 6.094, 16.42], [7.491, 4.143, 15.315], [6.391, 9.28, 11.962], [1.666, 5.952, 18.104]]}, "structure_after_r2SCAN": {"cell_angstrom": [10.5, 10.5, 29.0], "elements": "Si O Si O O Si Si O Si O O O O Si O Si O O O O Si O Si O O Si Si Si O O O O Si O O Si O O O Si O O O Si O Si O O O O O O O Si Si O O O O O O O Si Si Si O Si O O Si O O Hf Hf Hf Hf Hf O O O Hf Hf O Hf Hf O O O O O O Hf O O O O O O Hf Hf O Hf O O O O O O Hf O O O Hf O Hf O Hf Hf O O O O O Hf O Hf O O O O O Hf Hf O Hf Hf O O O O O O O O O O O O O O O Th Th Th O Th O O Mg O O O Th Th Mg O", "tags": "1111001010010000000001011110000101010010101000101011001100011111111100112221222221112211211212121111121211121212221211212212121212211221211121221111111111111111111111", "positions_angstrom": [[6.862, 4.724, 9.034], [4.064, 5.094, 11.693], [2.573, 1.875, 10.234], [10.536, 7.64, 12.631], [0.617, 8.298, 5.683], [5.634, 7.336, 8.364], [3.819, 4.616, 10.145], [6.863, 6.361, 8.813], [9.134, 10.106, 11.138], [8.092, 10.269, 7.76], [0.619, 5.64, 5.819], [4.942, 8.022, 9.712], [3.835, 1.949, 5.193], [0.667, 4.243, 6.649], [4.625, 6.351, 7.538], [8.202, 0.136, 6.165], [4.425, 3.103, 7.434], [7.179, 9.641, 5.353], [0.771, 4.534, 8.247], [8.822, 2.155, 8.394], [4.677, 1.736, 8.273], [5.309, 4.355, 9.523], [8.435, 2.931, 7.027], [2.522, 9.346, 9.717], [8.25, 8.886, 11.673], [3.132, 6.238, 12.48], [0.384, 8.635, 13.912], [1.352, 7.004, 6.279], [7.817, 1.752, 6.042], [5.42, 7.312, 5.192], [9.778, 3.491, 6.327], [10.412, 9.713, 10.204], [3.579, 0.453, 5.836], [3.987, 2.869, 16.174], [2.006, 3.444, 6.216], [3.691, 8.689, 10.625], [9.753, 10.49, 5.685], [1.272, 7.04, 7.913], [2.942, 5.744, 9.381], [5.799, 8.831, 5.758], [6.62, 7.751, 13.41], [2.869, 7.014, 5.73], [4.389, 9.669, 11.738], [7.788, 0.97, 8.808], [6.238, 1.427, 8.597], [0.658, 9.84, 6.181], [7.801, 4.291, 10.302], [2.009, 0.063, 5.626], [0.476, 6.273, 10.259], [0.725, 9.852, 7.79], [8.035, 0.516, 10.314], [6.538, 10.072, 15.824], [3.978, 0.544, 7.414], [3.627, 3.347, 6.039], [0.252, 6.232, 11.847], [1.461, 1.271, 9.227], [5.976, 8.555, 7.351], [4.214, 4.76, 5.44], [7.401, 4.099, 7.55], [2.659, 3.488, 10.268], [9.085, 1.778, 14.476], [4.078, 1.574, 9.732], [8.336, 4.228, 11.876], [1.37, 5.856, 8.988], [10.032, 1.868, 13.15], [9.328, 5.915, 14.867], [1.16, 10.164, 9.286], [9.24, 5.634, 12.064], [4.566, 9.791, 5.275], [4.319, 6.324, 5.935], [9.748, 0.533, 12.289], [7.181, 4.176, 12.994], [7.65, 3.62, 22.037], [10.237, 1.867, 23.135], [4.987, 8.869, 23.128], [3.618, 3.551, 18.068], [10.239, 8.866, 23.133], [9.09, 0.12, 23.561], [6.241, 5.368, 21.552], [3.519, 5.369, 21.748], [2.403, 3.62, 22.039], [6.732, 5.343, 19.099], [6.119, 5.322, 15.371], [1.162, 1.936, 19.415], [10.236, 5.365, 23.134], [6.281, 3.622, 23.512], [2.368, 0.298, 19.826], [7.362, 3.622, 19.978], [1.03, 7.122, 23.501], [4.064, -0.037, 17.223], [2.316, 1.15, 11.587], [2.403, 7.12, 22.031], [2.663, 0.789, 15.277], [9.089, 3.62, 23.563], [2.212, 8.592, 18.054], [1.03, 3.615, 23.509], [10.558, 3.72, 16.018], [4.687, 8.64, 19.244], [3.771, 7.102, 18.384], [3.107, 0.275, 13.238], [1.891, 2.35, 17.605], [7.652, 7.114, 22.033], [1.588, 5.626, 12.56], [3.516, 1.872, 21.751], [6.082, 7.207, 17.696], [2.354, 3.638, 19.875], [4.769, 5.182, 18.679], [0.992, 1.862, 21.553], [8.656, 2.685, 18.813], [8.771, 5.366, 21.741], [6.33, 2.5, 15.261], [6.238, 1.878, 21.552], [7.654, 0.12, 22.033], [3.516, 8.87, 21.74], [4.448, 0.235, 19.133], [6.279, 0.121, 23.5], [1.747, 2.655, 15.506], [2.472, 9.387, 16.212], [9.09, 7.112, 23.561], [2.422, 4.414, 14.952], [8.766, 1.871, 21.746], [3.84, 7.123, 23.558], [7.594, 7.003, 19.908], [4.987, 1.871, 23.138], [2.348, 6.882, 19.926], [2.401, 0.119, 22.034], [3.617, 7.527, 16.428], [3.84, 0.118, 23.559], [10.539, 6.686, 18.311], [0.989, 8.871, 21.548], [6.281, 7.12, 23.504], [6.806, 8.612, 18.978], [4.971, 0.972, 15.585], [3.839, 3.623, 23.568], [4.988, 5.37, 23.137], [1.06, 5.365, 19.417], [6.239, 8.865, 21.545], [8.359, 1.992, 17.028], [10.324, 3.649, 19.261], [4.662, 2.173, 18.884], [0.996, 5.365, 21.554], [6.468, 0.067, 19.298], [1.03, 0.114, 23.507], [8.763, 8.867, 21.751], [4.442, 1.731, 13.673], [1.373, 9.782, 13.426], [1.059, 2.046, 13.683], [11.018, 9.978, 16.773], [8.595, 9.089, 18.04], [3.96, 6.387, 13.829], [9.481, 3.097, 12.176], [4.902, 4.019, 14.159], [10.752, 8.948, 18.909], [5.557, 7.677, 15.284], [2.985, 7.52, 11.517], [8.75, 0.0, 16.094], [7.926, 4.503, 17.733], [9.927, 0.983, 19.142], [8.536, 7.361, 13.333], [1.294, 7.914, 15.067], [4.176, 9.522, 14.612], [9.392, 8.931, 14.458], [11.316, 5.833, 15.933], [8.164, 3.903, 15.462], [6.304, 8.989, 11.963], [2.291, 5.297, 17.779]]}, "run_times": ["melt and quench of 2 cells with the learned potential PET-MAD, 64 runs (166 atoms): 3,061 to 6,061 s each on 4 vCPUs (AMD EPYC, Intel Xeon).", "r²SCAN relaxation, 127 runs (166 atoms): 162 to 914 s each on 16 vCPUs (AMD EPYC, Intel Xeon).", "HSE06 single point, 4 runs (166 atoms): 492 to 948 s each on 16 vCPUs (AMD EPYC, Intel Xeon)."]}